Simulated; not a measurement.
{"formula": "C2H2K2N8O5", "space_group": "Pnna", "property": "effective masses", "method": {"name": "r²SCAN+rVV10 without spin–orbit coupling or phonons, as the bare bands' conductivity masses, averaged over each edge's carriers at 300 K", "program": "The DFT code and BoltzTraP2 26.3.1"}, "notes": ["A carrier's mass is the harmonic mean over directions.", "The distance to the next band is the least at one k-point, among the states within 0.1 eV of the edge.", "A density-of-states mass gives the effective density of states at 300 K, and can lie under the conductivity mass where a band isn't parabolic.", "Values are capped at 50 mₑ. A heavier mass is only rough, and the interpolation's noise can make it far too light.", "The remaining notes are on the crystal's structure and ground state.", "The gap in r²SCAN+rVV10 is typically 20 to 30% too narrow, by our tests."], "caution": "Some of these results are doubtful; see the notes after them.", "values": {"electron_mass_mₑ": 6.0, "electron_masses_by_direction_mₑ": {"along c": 2.2, "along b": 35, "along a": "over 50"}, "electron_density_of_states_mass_mₑ": 7.2, "effective_density_of_conduction_states_at_300_K_per_cm3": 4.8e+20, "conduction_bottom_at": "Γ", "distance_to_the_next_conduction_band_eV": 0.0, "hole_mass_mₑ": 26, "hole_masses_by_direction_mₑ": {"along b": 24, "along a": 24, "along c": 31}, "hole_density_of_states_mass_mₑ": 9.7, "effective_density_of_valence_states_at_300_K_per_cm3": 7.6e+20, "valence_top_at": "Γ", "distance_to_the_next_valence_band_eV": 0.0}, "structure": {"cell": {"a": 24.292, "b": 7.867, "c": 4.703}, "sites": [["K", "4d", 0.0145, 0.25, 0.25], ["K", "4d", 0.2075, 0.25, 0.25], ["C", "8e", 0.1305, 0.6376, 0.0476], ["O", "4c", 0.25, 0, 0.9054], ["O", "8e", 0.0499, 0.0397, 0.7325], ["O", "8e", 0.1131, 0.1402, 0.0108], ["N", "8e", 0.0819, 0.6938, 0.1444], ["N", "8e", 0.0992, 0.0513, 0.8016], ["N", "8e", 0.1402, 0.5247, 0.8328], ["N", "8e", 0.1798, 0.6935, 0.1519], ["H", "8e", 0.2178, 0.519, 0.7141]], "relaxed_in": "r²SCAN+rVV10", "starting_structure": "a measured one from the Crystallography Open Database"}, "ground_state": {"method": "r²SCAN+rVV10", "program": "dft", "energy_above_hull_meV_per_atom": 593, "magnetic_order": "none"}, "notes_on_the_results": {"notes": ["Electrons, whose edge lies at Γ: 2.18 mₑ along c, 35.1 along b and 120 along a, with a harmonic mean of 6.05. Their density-of-states mass, with all bands and valleys, is 7.18 mₑ. At the edge's own wavevector, the next band lies 0.01 eV higher. Among the states within 0.1 eV of the edge, that vertical distance falls to zero."], "on_the_method": {"known_error": "We have no test on bands as narrow as its electrons' and holes', whose masses depend strongly on the functional, and whose real carriers often hop as small polarons."}}, "run_times": {"this_property": ["r²SCAN+rVV10 single point with band energies, 5 runs (76 atoms, 15 k-points): from 18 s (bands at 24 k-points) to 3.9 min (bands at 320 k-points) on 16 vCPUs (AMD EPYC), summing to 7.2 min.", "BoltzTraP2, band interpolation and Boltzmann transport (76 atoms, 12 bands, 121 irreducible k-points): 4 s on 4 vCPUs (AMD EPYC).", "Together these used 1.9 vCPU-hours."]}}